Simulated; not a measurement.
{"formula": "Mn4(C2O4)(PO4)2·2H2O", "space_group": "P2_1/c", "property": "band gap", "method": {"name": "HSE06, without phonons or spin–orbit coupling", "program": "dft", "known_error": "In our tests on eight chalcogenides of divalent manganese, HSE06 missed the measured gap by 0.3 eV on average, and was about 1 eV too narrow in the one oxide."}, "notes": ["Excitations within a partly filled d shell can absorb light far below this gap.", "Coordinates of k are in the reciprocal axes of the conventional cell.", "The remaining notes are on the crystal's structure and ground state.", "r²SCAN+U+rVV10 can choose the wrong magnetic order, or give one to a crystal that really has none."], "structure": {"cell": {"a": 10.167, "b": 6.496, "c": 10.046, "beta": 116.4}, "sites": [["Mn", "4e", 0.115, 0.1471, 0.4728], ["Mn", "4e", 0.2353, 0.5212, 0.7317], ["H", "4e", 0.2595, 0.0272, 0.7708], ["H", "4e", 0.3756, 0.1182, 0.7234], ["C", "4e", 0.4587, 0.046, 0.5418], ["P", "4e", 0.1042, 0.6513, 0.3947], ["O", "4e", 0.0434, 0.097, 0.2385], ["O", "4e", 0.0799, 0.6736, 0.9863], ["O", "4e", 0.1598, 0.0349, 0.0025], ["O", "4e", 0.2163, 0.7038, 0.3373], ["O", "4e", 0.2776, 0.1424, 0.7168], ["O", "4e", 0.3278, 0.0949, 0.4629], ["O", "4e", 0.4725, 0.5648, 0.8195]], "relaxed_in": "r²SCAN+U+rVV10 (U = 1.7 eV on Mn)", "starting_structure": "a measured one from the Crystallography Open Database"}, "values": {"band_gap_eV": 3.7, "gap_type": "indirect, but nearly direct", "valence_top_at": "zone-boundary point k = (0, 0.5, 0)", "conduction_bottom_at": "Γ", "least_direct_gap_eV": 3.72, "least_direct_gap_at": "zone-boundary point k = (0, 0.5, 0)", "sizes_of_the_largest_moments_within_atomic_spheres_μB": {"Mn": 4.23}}, "ground_state": {"method": "r²SCAN+U+rVV10", "program": "dft", "energy_above_hull_meV_per_atom": 39, "band_gap_eV": 2.5, "magnetic_order": "antiferromagnetic"}, "notes_on_the_results": {"notes": ["The remaining notes are on the crystal's structure and ground state.", "The crystal's relaxation began in space group P-1 with 52 atoms in the primitive cell, and ended within 0.03 Å of the higher symmetry of space group P2_1/c."]}, "run_times": {"this_property": ["HSE06 single point with band energies (52 atoms, 12 k-points, bands at 5 k-points, spin-polarised): 2.0 min on 32 vCPUs (AMD EPYC)."]}}